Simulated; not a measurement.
{"formula": "Ba2Ga6O11", "space_group": "Pnnm", "property": "doping limits", "method": {"name": "r²SCAN supercells of the charged native defects, at one k-point, corrected for their size, and set against HSE06's band edges", "program": "VASP 6.6.1, with our DFT code for the band edges and the permittivity, and pydefect 0.10.1 for the correction", "known_error": "Where two crystals' limits differed by 0.75 eV or more, the one with the lower value had reached the higher measured carrier density in 26 of 26 p-type pairs, mostly against three oxides, and 36 of 47 n-type ones, and in wide gaps the limits can be too hopeful by 0.7 eV or more."}, "notes": ["The limits are from vacancies of Ba, Ga and O; interstitial Ba, Ga and O; the antisites O on Ba, O on Ga, Ba on O, Ga on O and Ga on Ba. Of the sites of Ga and O, only three each were calculated. Net charges are in brackets, with any spin. With its electrons paired, each is taken at its usual charges, or, if it has none, at growing charges of both signs, up to one that is too great for it, and beyond 4 only as far as its ions' full charges lead. Unpaired electrons are tried where one of those states has a level for them. A listed state needn't be the defect's stable one anywhere in the gap, and at a high charge may include carriers that the host traps beside it. The supercell has 152 atoms, and its images lie 10.2 Å apart. There, at one mean-value k-point, away from Γ, VASP relaxed 132 defect structures with PBEsol, and then, with r²SCAN, each defect's best at each charge that it held. A relaxation stops, often at its first step in the second functional, once it is predicted to gain under 4 meV more in the first or 8 meV in the second, and that gain is counted. One that runs out of steps may have up to 50 meV left. The size correction (after Kumagai and Oba) uses a static permittivity of 11.5 to 13.1 by axis.", "A limit is the Fermi level at which the first of these native defects costs nothing, and says nothing of whether a dopant dissolves or is shallow.", "The remaining notes are on the crystal's structure and ground state.", "The gap in r²SCAN is typically 20 to 30% too narrow, by our tests."], "caution": "Some of these results are doubtful; see the notes after them.", "values": {"host_band_gap_eV": 4.54, "p_type_limit_above_valence_band_eV": 1.01, "n_type_limit_below_conduction_band_eV": 0.02, "growth_for_these_limits": "the best for each doping"}, "structure": {"cell": {"a": 5.096, "b": 22.998, "c": 8.805}, "sites": [["Ba", "4g", 0.0335, 0.155, 0], ["Ba", "4g", 0.3936, 0.6402, 0], ["Ga", "2a", 0, 0, 0], ["Ga", "2c", 0, 0.5, 0], ["Ga", "4e", 0, 0, 0.3328], ["Ga", "8h", 0.0103, 0.4272, 0.3207], ["Ga", "8h", 0.1137, 0.2868, 0.2058], ["O", "4g", 0.0605, 0.2989, 0], ["O", "4g", 0.3275, 0.0546, 0], ["O", "4g", 0.3279, 0.456, 0], ["O", "8h", 0.0063, 0.6529, 0.3208], ["O", "8h", 0.0278, 0.7835, 0.2632], ["O", "8h", 0.1442, 0.951, 0.1633], ["O", "8h", 0.1777, 0.548, 0.1576]], "relaxed_in": "r²SCAN", "starting_structure": "a calculated one from the Materials Project"}, "ground_state": {"method": "r²SCAN", "program": "our DFT code", "energy_above_hull_meV_per_atom": 0, "magnetic_order": "none"}, "notes_on_the_results": {"notes": ["Aligned by the mean electrostatic potential, HSE06's valence-band top lies 0.76 eV below r²SCAN's, and its conduction-band bottom 0.34 eV above r²SCAN's, whose gap is 3.44 eV with the supercell's settings. The chemical potentials are bounded by the crystal's competing phases, calculated in our DFT code with r²SCAN at 0 K, and by O₂ at 1000 K and 1 bar, with free energies from CODATA and the NIST-JANAF tables. Any lower form of its own formula is ignored.", "p-type limit: 1.01 eV, counted from the valence-band top into the gap. With the Fermi level there, the O vacancy (2+) costs nothing. This is in the growth that favours p-type doping most, with chemical potentials, counted from the elements at 0 K, of −5.51 eV for Ba, −3.65 eV for Ga and −1.10 eV for O, in equilibrium with O₂ gas at 1000 K and 1 bar and solid BaGa₄O₇ (structure by analogy).", "In that growth, with the Fermi level at the valence-band top, the formation energies, in the order in which the donors would pin it, are −2.02 eV for the O vacancy (2+), −2.58 eV for interstitial Ga (3+), −0.28 eV for interstitial Ba (2+), −0.37 eV for Ga on O (5+), 0.14 eV for Ba on O (4+), 0.17 eV for Ga on O (3+), 0.77 eV for Ga on O (4+, spin 1/2), 0.59 eV for interstitial Ga (2+, spin 1/2), 0.46 eV for Ga on Ba (+), 2.19 eV for Ba on O (3+, spin 1/2), 0.84 eV for the O vacancy (+, spin 1/2), 3.29 eV for Ga on O (2+, spin 1/2), 3.55 eV for Ba on O (2+), 2.84 eV for interstitial Ga (+), 4.40 eV for interstitial Ba (+, spin 1/2), 5.37 eV for O on Ga (+, spin 1), 6.09 eV for Ga on O (+) and 7.22 eV for Ba on O (+, spin 1/2). Where a defect costs more at a greater charge, by these energies it never takes that charge with the Fermi level in the gap. For O on Ba (2+) and O on Ba (+) there is only a rough estimate from PBEsol, by which each would pin the Fermi level later. Around the O vacancy (2+), one O atom nearby moves 1.2 Å, to lie between two empty sites, and then has 3 Ga at 1.87 to 1.96 Å, while one other O atom moves 0.7 Å towards the site.", "n-type limit: 0.02 eV, counted from the conduction-band bottom into the gap. With the Fermi level there, the Ba vacancy (2−) costs nothing. The mean of this limit and that from DD-RSH-CAM's edge is too near zero to tell whether n-type doping is hindered. This is in the growth that favours n-type doping most, with chemical potentials, counted from the elements at 0 K, of −2.99 eV for Ba, 0.00 eV for Ga and −3.55 eV for O, in equilibrium with elemental Ga and solid BaGa₂O₄ (structure by analogy). The limit depends on how stable solid BaGa₂O₄ really is, for which only a predicted structure was used.", "In that growth, with the Fermi level at the conduction-band bottom, the formation energies, in the order in which the acceptors would pin it, are −0.04 eV for the Ba vacancy (2−), 0.62 eV for interstitial O (2−), 1.48 eV for O on Ba (4−), 1.31 eV for the Ga vacancy (3−), 0.85 eV for Ga on Ba (−), 3.33 eV for O on Ba (3−, spin 1/2), 5.51 eV for O on Ga (3−), 3.87 eV for the Ga vacancy (2−, spin 1/2), 4.80 eV for O on Ba (2−), 2.76 eV for interstitial O (−, spin 1/2), 3.53 eV for Ga on O (−), 7.48 eV for O on Ga (2−, spin 1/2) and 9.35 eV for O on Ga (−). For O on Ga (5−) there is only a rough estimate from PBEsol, by which it would pin the Fermi level later. Around the Ba vacancy (2−), its 10 nearest O (at first 2.73 to 3.31 Å away) move by 0.1 to 0.3 Å outwards.", "HSE06 often falls short in a gap this wide. DD-RSH-CAM, a hybrid whose exact exchange follows the crystal's screening in r²SCAN, puts the band edges 6.3 eV apart, by our DFT code and without spin–orbit coupling. In oxides that is often 0.5 eV or more too wide. With its edges in place of HSE06's, the same defects would give a p-type limit of 2.26 eV and an n-type limit of 0.50 eV. In our tests on four oxides and nitrides, published n-type limits lay within about 0.2 eV of DD-RSH-CAM's, and three p-type ones between the two hybrids'.", "O on Ba (4+), O on Ba (3+), O on Ga (3+), O on Ga (2+), the Ba vacancy (−) and O on Ba (−) are left out, since each doesn't hold that charge here, and takes electrons from the valence band or from distant atoms. Ba on O (2−), Ba on O (−), Ga on O (3−) and Ga on O (2−) are left out, since each doesn't hold that charge here, and gives electrons to the conduction band or to distant atoms. Whether a defect holds a charge was tested only in PBEsol or r²SCAN, so a state that is left out might be held with the Fermi level between r²SCAN's band edge and HSE06's. The n-type limit lies beyond r²SCAN's own band edge, so such a state could pin the Fermi level sooner. One of the runs for each of O on Ba (2+), O on Ga (+, spin 1), O on Ba (4−) and O on Ga (3−) gave no usable energy, so a cheaper form may have been missed. A hole or an electron in a wide orbital that is made of a band's own states is taken to move with that band's edge from r²SCAN to HSE06. The formation energies above include that change, which is 0.34 eV for interstitial Ba (+, spin 1/2)."]}, "run_times": {"this_property": ["Our DFT code, r²SCAN single point (76 atoms, 15 k-points): 15 s on 16 vCPUs (AMD EPYC).", "Our DFT code, HSE06 single point with band energies (76 atoms, 6 k-points, bands at 1 k-point): 6.0 min on 32 vCPUs (Intel Xeon).", "Our DFT code, r²SCAN single point with band energies (76 atoms, 24 k-points, bands at 4 k-points): 31 s on 16 vCPUs (AMD EPYC).", "Our DFT code, r²SCAN DFPT Γ-point phonons, permittivity and Born charges with their ground state (76 atoms, 15 k-points, further k-points of its own for the field's response): 10 min on 16 vCPUs (AMD EPYC).", "pydefect, finite-size charge corrections, 154 runs: 2 to 5 s each on 4 vCPUs, summing to 7.2 min.", "Our DFT code, r²SCAN DFPT permittivity and Born charges with their ground state (76 atoms, 15 k-points, further k-points of its own for the field's response): 1.9 min on 16 vCPUs (AMD EPYC).", "Our DFT code, RPA@r²SCAN dielectric matrix at one q-point with its ground state (76 atoms, 2 k-points, 4,305 empty bands, 100 eV screening cutoff): 18 min on 16 vCPUs (Intel Xeon).", "Our DFT code, DD-RSH-CAM single point (76 atoms, 6 k-points): 14 min on 32 vCPUs (Intel Xeon).", "Our DFT code, DD-RSH-CAM's screened stand-in single point with band energies (76 atoms, 6 k-points, bands at 1 k-point): 8.8 min on 32 vCPUs (Intel Xeon).", "Its runs, timed or not, include those on the perfect crystal, and any on an element, but not those behind its hull of competing phases."]}}